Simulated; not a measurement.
{"formula": "LaPdIn4", "space_group": "Cmcm", "property": "vacancy", "of": {"defect": "Pd vacancy", "charge": 0}, "method": {"name": "r²SCAN supercell, relaxed in a fixed cell", "program": "dft", "known_error": "In 25 pure metals the vacancy's energy was 0.3 eV from the measured one on average and up to 1.1 eV off; no alloy or metallic compound was checked, and of magnetic compounds only two oxides, whose O vacancies were 0.3 and 0.9 eV too high."}, "notes": ["It is in a supercell of 48 atoms that repeats every 11.0 Å.", "In the compound the chemical potential of Pd is at most its element's, and wherever it is lower, the vacancy costs less by as much."], "structure": {"cell": {"a": 4.593, "b": 17.072, "c": 7.385}, "sites": [["La", "4c", 0, 0.3809, 0.25], ["Pd", "4c", 0, 0.725, 0.25], ["In", "4a", 0, 0, 0], ["In", "4c", 0, 0.5699, 0.25], ["In", "8f", 0, 0.1844, 0.05]], "relaxed_in": "r²SCAN", "starting_structure": "a calculated one from the Open Quantum Materials Database"}, "values": {"formation_energy_with_its_atom_put_in_its_element_eV": 1.64, "the_same_with_no_atom_moved_eV": 1.96, "element_as": "fcc Pd (space group Fm-3m, ferromagnetic in r²SCAN, unlike the real metal; the moments lower that metal by about 10 meV per Pd atom)", "change_of_net_moment_muB": 0.0}, "ground_state": {"method": "r²SCAN", "program": "dft", "energy_above_hull_meV_per_atom": 0, "magnetic_order": "none"}, "notes_on_the_results": {"notes": ["Relaxing moves the nearest atoms: 7 In by 0.03 to 0.33 Å inwards.", "A learned potential (PET-OMat) gave DFT its first guess, and found no other low minimum by pushing the atoms around this vacancy. From the undistorted crystal, DFT reached the same energy."]}, "run_times": {"this_property": ["The learned potential PET-OMat, relaxations of a supercell with a vacancy (47 atoms, 1 defect position): 25 s on 16 vCPUs (AMD EPYC).", "r²SCAN relaxation in a fixed cell, 3 runs (18 k-points): from 49 s (47 atoms, 5 steps) to 57 s (48 atoms, 4 steps) on 16 vCPUs (AMD EPYC), summing to 2.7 min.", "r²SCAN single point, 7 runs: from 33 s (47 atoms, 18 k-points) to 3.2 min (47 atoms, 140 k-points) on 16 vCPUs, summing to 10 min.", "r²SCAN single point (12 atoms, 72 k-points): 17 s on 4 vCPUs (AMD EPYC).", "Together these used 3.6 vCPU-hours.", "Its runs, timed or not, include those on the perfect crystal, but not any shared ones behind its element's energy."]}}